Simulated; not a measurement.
{"formula": "SrRhSb", "space_group": "P2_1/c", "property": "optical response and colour of a metal", "method": {"name": "r²SCAN+rVV10", "program": "dft", "known_error": "In our tests on 21 metals, its reflectance near 633 nm missed the measured one by 4 percentage points in the median, but by 19 to 28 in copper, TiN and AuAl₂, and in an earlier test by 38 in VN."}, "notes": ["The spectrum is that of independent particles, without local fields or spin–orbit coupling. The free electrons' damping isn't calculated, but taken as 0.1 eV. The transitions between bands are smeared by 0.1 eV, and their lifetimes, which would smooth peaks and dips, are left out.", "A reflectance is a flat surface's at normal incidence, and the colour is that of its mirror reflection in daylight. They and ε are means over polarisations. The film is free-standing and has that mean ε, and the sunlight is AM1.5G. The sphere is far smaller than the wavelength, and a value for a range is a mean over photon energy.", "The lowest plasmon is taken as the first energy at which ε₁ rises through zero with an ε₂ under 2, or under 5 if that zero is sharp. The strongest peak of energy loss can lie far higher. Over 8 eV ε₁ often grazes zero, so the plasmon can be many eV wide, and another zero could have counted. Its energy hasn't been tested against measurement."], "values": {"unscreened_plasma_energy_of_free_electrons_eV": 2.0, "least_unscreened_plasma_energy_over_polarisations_eV": 1.57, "polarisation_of_plasmon_and_onset": "in the direction in which the crystal conducts best", "lowest_plasmon_eV": 12.39, "interband_onset_eV": null, "reflectance_percent": {"450 nm": 41, "550 nm": 46, "633 nm": 49, "650 nm": 49}, "permittivity_at_633_nm": {"ε1": 0.65, "ε2": 16}, "interband_ε2": {"0.5 eV": 22, "0.75 eV": 25, "1 eV": 32, "1.25 eV": 27, "1.5 eV": 19, "2 eV": 15, "3 eV": 8.6, "5 eV": 5.4}, "colour_CIELAB": {"L*": 74, "a*": 1, "b*": 5, "C*": 6}, "sunlight_absorbed_by_an_opaque_piece_percent": 50, "daylight_through_a_10_nm_film_percent": 33, "width_of_hyperbolic_range_eV": 0.0, "absorption_of_a_small_sphere_in_water_um2_per_um3": {"400 to 700 nm": 21, "700 to 1350 nm": 6.0}, "mean_interband_ε2_from_800_to_2500_nm": 26}, "structure": {"cell": {"a": 6.576, "b": 6.659, "c": 8.26, "beta": 121.79}, "sites": [["Sr", "4e", 0.2089, 0.1382, 0.4084], ["Rh", "4e", 0.3748, 0.5975, 0.3194], ["Sb", "4e", 0.2593, 0.6336, 0.569]], "relaxed_in": "r²SCAN+rVV10", "starting_structure": "a calculated one from the Alexandria database"}, "ground_state": {"method": "r²SCAN+rVV10", "program": "dft", "energy_above_hull_meV_per_atom": 4, "magnetic_order": "none"}, "notes_on_the_results": {"notes": ["The free electrons' plasma energy is 2.00 eV (2.3 at 6° from a, 2.1 along b and 1.6 nearly perpendicular to the ab plane). The plasmon is given for light polarised in the direction in which the crystal conducts best. That polarisation's ε₁ first rises through zero at 0.35 eV, but with an ε₂ of 29 that is too damped to count as a plasmon. The lowest zero that is sharp, or has little loss, is the plasmon at 12.39 eV.", "Up to 8 eV, the mean ε₂ of the transitions between bands has a local peak of 32 at 1.0 eV. For light polarised in the direction in which the crystal conducts best, the ε₂ of the transitions between bands is already over 1 at 0.3 eV, the lowest energy that is looked at, so no onset is given. A clear window, in which it stays under 1 just above the plasmon, is looked for only where the plasmon lies under 5 eV.", "At 633 nm, by axis, ε is −4.1 + 16i at 26° from c, 2.0 + 17i along b and 4.0 + 14i at 58° from a. Depending on the polarisation, the reflectance runs from 44 to 55%, a contrast of 12 points by the unrounded values.", "The absorption of a small sphere of it in water has no strong, clear peak between 0.5 and 5 eV, but rises to 59 μm² per μm³ by 5 eV. The sphere's plasmon needs ε₁ near −3.5 and a small ε₂.", "From 3.83 eV to 6.70 eV, ε₁ is negative for one polarisation and positive for another, and that is the widest of several such stretches. But to count as hyperbolic it has to be larger in size than ε₂ in both, and no such range is 0.05 eV wide. Within that stretch it comes nearest at 5.72 eV, where ε is −0.67 + 4.9i at 29° from a and 0.86 + 5.9i at 60° from c."]}, "run_times": {"this_property": ["r²SCAN+rVV10 single point with independent-particle optics (12 atoms, 192 k-points, 96-point k-mesh for the optics, 210 bands, k·p interpolation between the k-points): 73 s on 16 vCPUs (AMD EPYC)."]}}